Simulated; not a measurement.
{"formula": "Sc2IrZn", "space_group": "P4/mmm", "property": "orbital make-up of the electronic states", "method": {"name": "r²SCAN, with Löwdin's projections of the states", "program": "our DFT code", "known_error": "In our tests on 61 crystals, our DFT code and VASP agreed within 0.05 eV on a centre and 1 point on a share nine times in ten, but another choice of orbitals often changes a share by 10 to 60% of itself, and typically moves a centre by 0.1 eV, or by 0.3 for an early metal's d and 0.7 for a metal's p."}, "notes": ["Our DFT code projects the states on free atoms' orbitals, made orthogonal by Löwdin's method, and our own script averages over energy, so counts and shares are approximate.", "A shell's centre is the mean energy of the middle 80% of its filled states, over all its element's atoms, and its marks are the means around their 10% and 90% points. Its count includes its share of the bonds, so a formally empty shell has one too.", "In our tests against measurement (in arXiv:1505.05245 and arXiv:2007.11150), r²SCAN put the d states of Zn and Cd 1.6 to 3.2 eV too high.", "Energies are from the Fermi level, and states are counted down to −12 eV, or −17 for Sc 3d and Zn 3d. A shell may have gaps between its marks, so its centre is a mean and needn't be a level. Weight in a distant band can pull a mark far out, and the centre too.", "Densities of states are of both spins, and are converged to about 5%, except beside narrow peaks and in dips. Those at the Fermi level are averaged over about 0.1 eV, so beside a steep edge they take in its tail.", "The rest of the states lies in shells that aren't named, such as most elements' outer s, or in no orbital, as between the atoms. Most metals' empty p shells aren't projected on, so their neighbours' counts and shares take in part of that weight.", "The d shell of Sc is wide enough to take in part of the neighbours' states, so its weight in the filled states and at the Fermi level can be too high.", "These states are calculated without spin–orbit coupling, which would split Ir 5d."], "values": {"filled_shells": {"Sc 3d": {"electrons_per_atom": 2.0, "centre_eV": -2.35, "lower_mark_eV": -4.8, "upper_mark_eV": -0.4}, "Ir 5d": {"electrons_per_atom": 8.1, "centre_eV": -3.19, "lower_mark_eV": -4.4, "upper_mark_eV": -2.0}, "Zn 3d": {"electrons_per_atom": 9.9, "centre_eV": -7.29, "lower_mark_eV": -7.4, "upper_mark_eV": -7.1}}, "states_at_the_fermi_level_per_eV_per_atom": 0.39, "mean_states_per_eV_per_atom_in_ranges_from_the_fermi_level": {"−1.5 to 0 eV": 0.5, "−0.3 to 0 eV": 0.4, "0 to 0.3 eV": 0.49, "0 to 1.5 eV": 0.78}, "shares_at_the_fermi_level_percent": {"Sc 3d": 62, "Ir 5d": 11, "Zn 3d": 1, "the rest": 26}, "states_at_the_fermi_level_per_eV_per_atom_of_its_element": {"Sc 3d": 0.48, "Ir 5d": 0.17, "Zn 3d": 0.013}}, "structure": {"cell": {"a": 3.21, "c": 6.779}, "sites": [["Sc", "2g", 0, 0, 0.2396], ["Ir", "1c", 0.5, 0.5, 0], ["Zn", "1d", 0.5, 0.5, 0.5]], "relaxed_in": "r²SCAN", "starting_structure": "a calculated one from the Open Quantum Materials Database"}, "ground_state": {"method": "r²SCAN", "program": "our DFT code", "energy_above_hull_meV_per_atom": 7, "magnetic_order": "none"}, "notes_on_the_results": {"notes": ["Within 1.5 eV of the Fermi level the density of states, per eV and atom and averaged over about 0.1 eV, is highest (1.48) at +1.40 eV. Within 1.5 eV of the Fermi level it is lowest (0.36) at −1.35 eV."]}, "run_times": {"this_property": ["Our DFT code, r²SCAN single point with density of states (4 atoms, 726 k-points, 4,000-point k-mesh for the density of states): 18 s on 4 vCPUs (AMD EPYC)."]}}